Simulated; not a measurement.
{"formula": "Hf2NiZn", "space_group": "P4/mmm", "property": "optical response and colour of a metal", "method": {"name": "r²SCAN", "program": "dft", "known_error": "In our tests on 21 metals, its reflectance near 633 nm missed the measured one by 4 percentage points in the median, but by 19 to 28 in copper, TiN and AuAl₂, and in an earlier test by 38 in VN."}, "notes": ["The spectrum is that of independent particles, without local fields or spin–orbit coupling. The free electrons' damping isn't calculated, but taken as 0.1 eV. The transitions between bands are smeared by 0.1 eV, and their lifetimes, which would smooth peaks and dips, are left out.", "A reflectance is a flat surface's at normal incidence, and the colour is that of its mirror reflection in daylight. They and ε are means over polarisations. The film is free-standing and has that mean ε, and the sunlight is AM1.5G. The sphere is far smaller than the wavelength, and a value for a range is a mean over photon energy.", "These are the figures of the magnetic order that is given, and can change much with that order. The plasma energy and colour can be far off if the moments are false.", "The lowest plasmon is taken as the first energy at which ε₁ rises through zero with an ε₂ under 2, or under 5 if that zero is sharp. The strongest peak of energy loss can lie far higher. Over 8 eV ε₁ often grazes zero, so the plasmon can be many eV wide, and another zero could have counted. Its energy hasn't been tested against measurement."], "caution": "The crystal's structure or ground state is in some doubt; see the notes after the results.", "values": {"unscreened_plasma_energy_of_free_electrons_eV": 3.33, "least_unscreened_plasma_energy_over_polarisations_eV": 2.39, "polarisation_of_plasmon_and_onset": "across c", "lowest_plasmon_eV": 15.23, "interband_onset_eV": null, "reflectance_percent": {"450 nm": 48, "550 nm": 48, "633 nm": 48, "650 nm": 48}, "permittivity_at_633_nm": {"ε1": 2.7, "ε2": 17}, "interband_ε2": {"0.5 eV": 61, "0.75 eV": 45, "1 eV": 33, "1.25 eV": 29, "1.5 eV": 22, "2 eV": 17, "3 eV": 13, "5 eV": 10}, "colour_CIELAB": {"L*": 75, "a*": 1, "b*": 0, "C*": 1}, "sunlight_absorbed_by_an_opaque_piece_percent": 45, "daylight_through_a_10_nm_film_percent": 27, "width_of_hyperbolic_range_eV": 0.0, "absorption_of_a_small_sphere_in_water_um2_per_um3": {"400 to 700 nm": 15, "700 to 1350 nm": 5.9}, "mean_interband_ε2_from_800_to_2500_nm": 36}, "structure": {"cell": {"a": 3.228, "c": 6.432}, "sites": [["Hf", "2g", 0, 0, 0.2387], ["Ni", "1c", 0.5, 0.5, 0], ["Zn", "1d", 0.5, 0.5, 0.5]], "relaxed_in": "r²SCAN", "starting_structure": "a calculated one from the Alexandria database"}, "ground_state": {"method": "r²SCAN", "program": "dft", "energy_above_hull_meV_per_atom": 90, "magnetic_order": "antiferromagnetic"}, "notes_on_the_results": {"notes": ["The free electrons' plasma energy is 3.33 eV (3.7 across c and 2.4 along c). The plasmon is given for light polarised across c, where the crystal conducts best. That polarisation's ε₁ first rises through zero at 1.00 eV, but with an ε₂ of 31 that is too damped to count as a plasmon. The lowest zero that is sharp, or has little loss, is the plasmon at 15.23 eV.", "For light polarised across c, the ε₂ of the transitions between bands is already over 1 at 0.3 eV, the lowest energy that is looked at, so no onset is given. A clear window, in which it stays under 1 just above the plasmon, is looked for only where the plasmon lies under 5 eV.", "At 633 nm, by axis, ε is 5.0 + 15i across c and −2.0 + 20i along c. Depending on the polarisation, it reflects 45% across c and 56% along c, a contrast of 11 points.", "The absorption of a small sphere of it in water has no strong, clear peak between 0.5 and 5 eV, but rises to 52 μm² per μm³ by 5 eV. The sphere's plasmon needs ε₁ near −3.5 and a small ε₂.", "From 1.80 eV to 2.58 eV, ε₁ is negative for one polarisation and positive for another, and that is the widest of several such stretches. But to count as hyperbolic it has to be larger in size than ε₂ in both, and no such range is 0.05 eV wide. Within that stretch it comes nearest at 1.96 eV, where ε is 5.1 + 15i across c and −2.0 + 20i along c.", "The remaining notes are on the crystal's structure and ground state.", "DFT often gives a metal weak moments that the real one lacks, so this one's may not be real."]}, "run_times": {"this_property": ["r²SCAN single point with independent-particle optics (8 atoms, 1,734 k-points, 867-point k-mesh for the optics, 155 bands, k·p interpolation between the k-points, spin-polarised): 80 s on 16 vCPUs (AMD EPYC)."]}}